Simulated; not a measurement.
{"formula": "Sr3WO6", "space_group": "P2_1/c", "property": "Seebeck coefficient against doping and temperature", "of": {"carriers": "holes"}, "method": {"name": "Boltzmann equation at a constant relaxation time, on r²SCAN's bands with spin–orbit coupling", "program": "The DFT code and BoltzTraP2 26.3.1", "known_error": "In our only tests with gaps over 1 eV in r²SCAN, on three oxides and TiCoSb, whose gaps reach 2.2 eV, it fell short of all 14 measured coefficients, typically by a third. Our checks add no k-points between the lines that a note describes, so a value can occasionally be off by several times what they show, above all where many bands cross near an edge, as in a supercell."}, "notes": ["Each mass is that of one parabolic band with as many holes and the same conductivity or Seebeck coefficient.", "The values without an axis are for grains of all orientations side by side. In so low a symmetry the axes are the conductivity's principal ones, which are found anew at each doping and temperature.", "While one sign of carrier conducts, the coefficient depends on how the relaxation time changes with energy, and not on its length. The second set of values has scattering in proportion to the density of states, which in doped crystals missed measurements by more, nearly always falling short, and sometimes had the wrong sign.", "Doping only moves the Fermi level in the static crystal's bands, which is crude at 10²¹ per cm³. Phonon drag and polarons are left out, and whether the crystal can be so doped or so heated isn't calculated.", "The remaining notes are on the crystal's structure and ground state.", "In a wide-gap oxide of Ti, V, Nb, Ta, Mo or W, the gap in r²SCAN is typically 0 to 15% below the measured edge of absorption, by our tests."], "caution": "Some of these results are doubtful; see the notes after them.", "structure": {"cell": {"a": 5.821, "b": 6.07, "c": 10.18, "beta": 124.89}, "sites": [["Sr", "2a", 0, 0, 0], ["Sr", "4e", 0.2314, 0.0519, 0.7454], ["W", "2d", 0.5, 0, 0.5], ["O", "4e", 0.1858, 0.1731, 0.4552], ["O", "4e", 0.2697, 0.7371, 0.4355], ["O", "4e", 0.385, 0.0467, 0.2828]], "relaxed_in": "r²SCAN", "starting_structure": "a calculated one from the Materials Project"}, "values": {"net_doping_per_cm3": [1e+18, 1e+19, 1e+20, 1e+21], "seebeck_coefficient_microvolt_per_K": {"300 K": [775, 577, 378, 179], "600 K": [817, 618, 420, 220], "900 K": [846, 647, 449, 250]}, "seebeck_coefficient_with_scattering_by_density_of_states_microvolt_per_K": {"300 K": [756, 558, 360, 168], "600 K": [812, 614, 416, 217], "900 K": [841, 643, 444, 245]}, "seebeck_coefficient_by_axis_microvolt_per_K": {"best conducting": {"300 K": [778, 580, 381, 179], "600 K": [814, 616, 417, 216], "900 K": [839, 641, 442, 242]}, "second": {"300 K": [776, 577, 379, 182], "600 K": [817, 619, 420, 220], "900 K": [844, 645, 447, 247]}, "third": {"300 K": [768, 569, 371, 175], "600 K": [822, 624, 426, 227], "900 K": [862, 664, 465, 268]}}, "conductivity_over_relaxation_time_1e18_per_ohm_m_s": {"300 K": [0.0051, 0.051, 0.5, 4.8], "600 K": [0.0037, 0.037, 0.37, 3.5], "900 K": [0.0028, 0.028, 0.28, 2.7]}, "conductivity_over_relaxation_time_by_axis_1e18_per_ohm_m_s": {"best conducting": {"300 K": [0.0063, 0.063, 0.63, 6.1], "600 K": [0.0046, 0.046, 0.46, 4.3], "900 K": [0.0034, 0.034, 0.34, 3.2]}, "second": {"300 K": [0.0059, 0.058, 0.58, 5.5], "600 K": [0.0043, 0.043, 0.43, 4.0], "900 K": [0.0033, 0.033, 0.33, 3.1]}, "third": {"300 K": [0.003, 0.03, 0.3, 2.7], "600 K": [0.0021, 0.021, 0.21, 2.0], "900 K": [0.0017, 0.017, 0.17, 1.7]}}, "fermi_level_below_the_valence_band_top_eV": {"300 K": [-0.18, -0.12, -0.06, 0.01], "600 K": [-0.4, -0.28, -0.16, -0.04], "900 K": [-0.64, -0.47, -0.29, -0.1]}, "conductivity_mass_in_electron_masses": {"300 K": [5.6, 5.6, 5.6, 5.9], "600 K": [7.7, 7.7, 7.7, 8.2], "900 K": [10, 10, 10, 11]}, "seebeck_mass_in_electron_masses": {"300 K": [8.9, 8.9, 8.8, 8.0], "600 K": [6.1, 6.1, 6.1, 5.7], "900 K": [5.1, 5.1, 5.1, 4.9]}, "highest_power_factor_over_relaxation_time_1e10_W_per_m_K2_s": {"300 K": 15, "600 K": 17, "900 K": 17}, "doping_at_that_power_factor_per_cm3": {"300 K": 9e+20, "600 K": 1e+21, "900 K": 1e+21}, "seebeck_coefficient_at_that_power_factor_microvolt_per_K": {"300 K": 186, "600 K": 220, "900 K": 250}, "gap_of_these_bands_eV": 3.46}, "ground_state": {"method": "r²SCAN", "program": "dft", "energy_above_hull_meV_per_atom": 6, "magnetic_order": "none"}, "notes_on_the_results": {"notes": ["The holes are so heavy that they may hop rather than move in bands, which the calculation assumes.", "The bands have a gap of 3.46 eV, against a gap of 3.51 eV without spin–orbit coupling.", "Within 0.3 eV of their top, the valence bands have maxima at the zone-boundary point k = (0, 0.5, 0.5) (one valley, shared by 2 bands), at a point near k = (0.38, 0, −0.61) (2 valleys, 0.21 eV lower), at the zone-boundary point k = (0.5, 0, −1) (one valley, 0.25 eV lower) and at the zone-boundary point k = (0, 0.5, 0) (one valley, 0.30 eV lower). Here k is in the reciprocal axes of the conventional cell. Valleys with a barrier of under 15 meV between them count as one. Where two bands cross, the interpolation can make the crossing look like a valley.", "The sums count the calculated bands' states within 1.2 eV of the band edges, with BoltzTraP2's limit on the Fermi function's argument (fd._FD_XMAX) set to 60. For the second set, our script finds the mean squared velocity at each energy in bins of 0.005 meV, on up to eight randomly shifted k-meshes.", "BoltzTraP2 interpolated the bands from 1,115 k-points that symmetry leaves distinct, and misses further points near the edges by about 1 meV. The crystal's lattice planes lie up to 8.4 Å apart, so each k-point near a band edge was put on a line of 16 across the zone, at right angles to those planes. As a check, the sums were repeated with lines of half as many, and with a Fourier series that is smoother from one line to the next, each time with other random shifts. That changes the given tables of Seebeck coefficients and conductivities by 1% or less, with a coefficient's size taken as at least 86 μV/K and at most 500.", "The highest power factor is sought among the dopings of 10¹⁷ to 10²¹ per cm³ that give the coefficient the carriers' own sign, and leave the Fermi level within 0.5 eV of the gap. At 600 and 900 K it is still rising at one of those limits.", "The remaining notes are on the crystal's structure and ground state.", "The crystal lies 6 meV per atom above another structure of this formula, one from the Materials Project in space group P1."]}, "run_times": {"this_property": ["r²SCAN+SOC single point with band energies, 2 runs (20 atoms, 36 k-points): 29 s (bands at 45 k-points) and 66 s (bands at 160 k-points) on 16 vCPUs (AMD EPYC).", "r²SCAN+SOC single point with band energies, 4 runs (20 atoms, 36 k-points, bands at 239 k-points): 3.9 to 13 min each on 16 vCPUs (Intel Xeon), summing to 25 min.", "BoltzTraP2, band interpolation and Boltzmann transport, 3 runs (20 atoms, 23 bands): from 22 s to 26 s (both of those: 1,115 irreducible k-points) on 4 vCPUs (AMD EPYC), summing to 71 s.", "BoltzTraP2, band interpolation and search for valleys (20 atoms, 23 bands, 165 irreducible k-points): 2 s on 4 vCPUs (AMD EPYC).", "Together these used 7.1 vCPU-hours."]}}